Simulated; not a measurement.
{"formula": "LiBaH3", "space_group": "Pm-3m", "property": "phonon spectrum", "method": {"name": "harmonic phonons by finite displacements in r²SCAN", "program": "The DFT code for the forces and phonopy 4.13 for the interpolation, with our own scripts for the force constants and sums", "known_error": "In our tests of r²SCAN on insulators without moments, the highest optical frequency at Γ, without any longitudinal shift, was typically 1.3% from the measured one (91 crystals) and the entropy at 298 K 1.2% (62), with nine in ten within about 6 and 4%, but one soft polar mode was 30% too low."}, "notes": ["The force constants are from frozen waves at 14 distinct wavevectors, on a superlattice that is at least 22 Å across.", "The LO–TO splitting is from Born charges and ε∞ found by perturbation theory with r²SCAN.", "The optical frequencies at Γ are without the shift of the longitudinal modes.", "The sums over the modes are given whether or not the crystal survives to each temperature, and leave out anharmonicity and thermal expansion.", "An instability between the calculated wavevectors could be missed, as could a weak one to a uniform strain.", "The Debye temperature is that of a Debye spectrum with the same mean frequency, and can lie far from the usual one, which rests on the sound waves.", "The dispersion's lines are in the reciprocal axes of the conventional cell, and run from Γ up to the wave that doubles the primitive cell. A point with * is interpolated, which is least sure for the lowest branches, and can make a real mode imaginary. At ζ = 0 the longitudinal modes have their shift for that direction.", "The remaining notes are on the crystal's structure and ground state.", "The gap in r²SCAN is typically 20 to 30% too narrow, by our tests."], "caution": "The crystal's structure or ground state is in some doubt; see the notes after the results.", "structure": {"cell": {"a": 3.999}, "sites": [["Li", "1a", 0, 0, 0], ["Ba", "1b", 0.5, 0.5, 0.5], ["H", "3d", 0.5, 0, 0]], "relaxed_in": "r²SCAN", "starting_structure": "a calculated one from the Materials Project"}, "values": {"has_imaginary_modes": false, "highest_frequency_cm-1": 1085, "optical_frequencies_at_gamma_cm-1": [281, 281, 281, 592, 592, 592, 662, 662, 662, 930, 930, 930], "highest_longitudinal_frequency_at_gamma_cm-1": 993, "frequencies_at_zone_boundary_cm-1": {"M": [70, 98, 98, 330, 346, 346, 610, 720, 720, 744, 744, 787, 876, 942, 1039], "X": [76, 76, 126, 309, 309, 330, 663, 663, 684, 684, 752, 917, 917, 969, 975], "R": [104, 104, 104, 377, 377, 377, 515, 515, 515, 794, 794, 800, 800, 800, 1085]}, "dispersion_cm-1": {"(ζ, 0, 0)": {"ζ = 0": [0, 0, 0, 281, 281, 293, 592, 592, 662, 662, 662, 928, 930, 930, 993], "ζ = 1/8*": [33, 33, 49, 285, 285, 299, 600, 600, 668, 668, 678, 928, 928, 933, 990], "ζ = 1/4": [58, 58, 90, 295, 295, 312, 622, 622, 681, 681, 712, 923, 923, 946, 987], "ζ = 3/8*": [72, 72, 117, 305, 305, 325, 648, 648, 687, 687, 741, 919, 919, 959, 983], "ζ = 1/2": [76, 76, 126, 309, 309, 330, 663, 663, 684, 684, 752, 917, 917, 969, 975]}, "(ζ, ζ, 0)": {"ζ = 0": [0, 0, 0, 281, 281, 293, 592, 592, 662, 662, 662, 928, 930, 930, 993], "ζ = 1/8*": [44, 45, 67, 289, 292, 299, 604, 608, 661, 674, 702, 916, 926, 944, 989], "ζ = 1/4": [68, 76, 102, 309, 316, 319, 624, 657, 663, 704, 756, 877, 911, 955, 999], "ζ = 3/8*": [71, 93, 103, 324, 338, 340, 619, 693, 715, 732, 749, 822, 890, 945, 1027], "ζ = 1/2": [70, 98, 98, 330, 346, 346, 610, 720, 720, 744, 744, 787, 876, 942, 1039]}, "(ζ, ζ, ζ)": {"ζ = 0": [0, 0, 0, 281, 281, 293, 592, 592, 662, 662, 662, 928, 930, 930, 993], "ζ = 1/8": [53, 53, 77, 295, 295, 301, 610, 610, 643, 706, 706, 914, 914, 952, 990], "ζ = 1/4": [85, 85, 97, 324, 324, 337, 594, 638, 638, 763, 763, 866, 866, 932, 1028], "ζ = 3/8": [98, 100, 100, 353, 353, 369, 540, 595, 595, 789, 789, 814, 814, 855, 1070], "ζ = 1/2": [104, 104, 104, 377, 377, 377, 515, 515, 515, 794, 794, 800, 800, 800, 1085]}}, "density_of_states": {"bin_width_cm-1": 100, "percent_of_modes": [14, 6, 1, 19, 0, 3, 18, 13, 10, 11, 5]}, "mean_frequency_cm-1": 557, "mean_frequency_by_element_cm-1": {"Li": 343, "Ba": 92, "H": 783}, "debye_temperature_of_the_mean_frequency_K": 1068, "widest_gap_cm-1": 155, "branch_groups": [{"branches": 3, "range_cm-1": [0, 126], "kinetic_energy_percent": {"Ba": 98}}, {"branches": 3, "range_cm-1": [281, 377], "kinetic_energy_percent": {"Li": 94}}, {"branches": 9, "range_cm-1": [515, 1085], "kinetic_energy_percent": {"H": 98}}], "zero_point_energy_meV_per_atom": 103.6, "vibrational_free_energy_meV_per_atom": {"50 K": 103, "100 K": 102, "200 K": 94, "298 K": 82, "600 K": 16, "1000 K": -121}, "vibrational_entropy_J_per_K_mol_atoms": {"50 K": 1.7, "100 K": 4.6, "200 K": 9.7, "298 K": 14.5, "600 K": 26.9, "1000 K": 38.3}, "isochoric_heat_capacity_J_per_K_mol_atoms": {"50 K": 3.1, "100 K": 5.4, "200 K": 10.0, "298 K": 14.2, "600 K": 20.9, "1000 K": 23.3}, "isochoric_specific_heat_at_298_K_J_per_g_K": 0.482, "mean_on_site_force_constant_N_per_m": {"Li": 52, "Ba": 84, "H": 38}, "rms_displacement_along_one_axis_at_298_K_Å": {"Li": 0.117, "Ba": 0.09, "H": 0.161}, "rms_displacement_along_one_axis_at_0_K_Å": {"Li": 0.087, "Ba": 0.038, "H": 0.15}}, "ground_state": {"method": "r²SCAN", "program": "dft", "energy_above_hull_meV_per_atom": 0, "magnetic_order": "none"}, "notes_on_the_results": {"notes": ["The zone's boundary is listed only where a wave doubles the cell. The softest mode there has 100% of its kinetic energy on Ba. Ba moves furthest.", "The remaining notes are on the crystal's structure and ground state.", "Learned potentials relaxed some other structures of this formula and put them higher, and DFT didn't calculate them, so one may still be lower."]}, "run_times": {"this_property": ["r²SCAN single point, 5 runs (5 atoms, 8×8×8 k-mesh): 6 to 15 s each on 4 vCPUs (AMD EPYC), summing to 57 s.", "r²SCAN single point, 34 runs: from 5 s (10 atoms, 256 k-points) to 23 s (40 atoms, 64 k-points) on 16 vCPUs (AMD EPYC), summing to 7.8 min.", "r²SCAN DFPT permittivity and Born charges with their ground state (5 atoms, 128 k-points, further k-points of its own for the field's response): 8 s on 4 vCPUs (AMD EPYC).", "phonopy, phonon spectrum and thermal properties from given force constants (5 atoms): 2 s on 4 vCPUs (AMD EPYC).", "phonopy, phonon density of states from given force constants (5 atoms): 5 s on 4 vCPUs (AMD EPYC).", "phonopy, phonon dispersion from given force constants (5 atoms): 3 s on 4 vCPUs (AMD EPYC).", "Together these used 2.2 vCPU-hours."]}}